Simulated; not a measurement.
{"formula": "ZrIrZn", "space_group": "Cmcm", "property": "relaxed structure and formation energy", "method": {"name": "r²SCAN", "program": "dft", "known_error": "On alloys and other crystals with few anions or none in our tests, it missed measured formation enthalpies by 0.05 eV per atom and volumes by 1.5% on average. Its competing phases and elements may have used one too. Put on one zero, their energies agreed within 0.13 meV per atom in nine of ten, but about one magnetic run in fifty ended in another state."}, "notes": ["A learned potential took the relaxation's first steps, and DFT finished it. No distortion of lower symmetry was looked for, except any that an order of spins or orbitals brings, so the crystal may be unstable against one.", "The values with spin–orbit coupling rest on a further run, with no atom moved. All the others leave it out.", "The hull is built from a list of measured and predicted phases of these elements, in the same method. Most of those were relaxed by a learned potential and then loosely by DFT, which in a few left the potential's cell as it was.", "In our tests the cohesive energies of 22 transition metals missed by 0.4 eV per atom on average, and a compound carries its elements' errors in proportion.", "The states at the Fermi level are averaged over about 0.1 eV.", "The formation energy is relative to ω-Zr (lower in r²SCAN than its usual form), fcc Ir and hcp Zn.", "Our list of phases has no other structure of this formula, so none was compared."], "structure": {"cell": {"a": 4.204, "b": 9.321, "c": 5.219}, "sites": [["Zr", "4c", 0, 0.2857, 0.25], ["Ir", "4c", 0, 0.6003, 0.25], ["Zn", "4a", 0, 0, 0]], "relaxed_in": "r²SCAN", "before_relaxation": {"source": "a calculated one from the Alexandria database", "space_group": "Cmcm", "cell": {"a": 4.267, "b": 9.32, "c": 5.259}, "sites": [["Zr", "4c", 0, 0.286, 0.25], ["Ir", "4c", 0, 0.6012, 0.25], ["Zn", "4a", 0, 0, 0]]}}, "values": {"formation_energy_eV_per_atom": -0.81, "energy_above_hull_meV_per_atom": 0, "cohesive_energy_eV_per_atom": 5.57, "band_gap_eV": 0.0, "states_at_fermi_level_per_eV_per_atom": 0.37, "unenhanced_sommerfeld_coefficient_mJ_per_K2_per_mol_of_atoms": 0.86, "density_g_per_cm3": 11.33, "volume_Å3_per_atom": 17.04, "magnetic_order": "none", "formation_energy_with_spin_orbit_eV_per_atom": -0.804, "band_gap_with_spin_orbit_eV": 0.0, "states_at_fermi_level_with_spin_orbit_per_eV_per_atom": 0.37, "dimensions_of_bonding": 3, "is_polar": false, "nearest_neighbours_Å": {"Zn–Zn": 2.61, "Ir–Zn": 2.64, "Zr–Ir": 2.72}, "neighbours": {"Zr": "5 Ir (2 at 2.72, 2 at 2.82 and 1 at 2.93 Å), 6 Zn (2 at 2.97 and 4 at 3.18 Å) and 4 Zr at 3.42 Å", "Ir": "4 Zn at 2.64 Å and 5 Zr (2 at 2.72, 2 at 2.82 and 1 at 2.93 Å)", "Zn": "2 Zn at 2.61 Å, 4 Ir at 2.64 Å and 6 Zr (2 at 2.97 and 4 at 3.18 Å)"}, "shortest_distances_of_other_pairs_Å": {"Ir–Ir": 3.21}, "lowest_mixture_of_other_formulas": [{"formula": "ZrIr", "space_group": "Cmcm", "share_of_atoms": 0.611, "formation_energy_eV_per_atom": -0.972, "structure_is_from": "the Materials Project"}, {"formula": "ZrIr2Zn20", "space_group": "Fd-3m", "share_of_atoms": 0.319, "formation_energy_eV_per_atom": -0.244, "structure_is_by_analogy": true}, {"formula": "ZrZn4", "space_group": "Fm-3m", "share_of_atoms": 0.069, "formation_energy_eV_per_atom": -0.284, "structure_is_by_analogy": true}], "energy_above_that_mixture_meV_per_atom": -118}, "notes_on_the_results": {"notes": ["The relaxed crystal is itself among the listed phases, one from Alexandria.", "No lower state came from starting with parallel spins."]}, "run_times": {"relaxation_and_ground_state": ["The learned potential PET-MAD, first guess at the structure, which DFT may not use (6 atoms): 11 s on 4 vCPUs (AMD EPYC).", "r²SCAN single point, 5 runs (6 atoms): from 10 s (320 k-points, light settings) to 21 s (960 k-points) on 4 vCPUs (AMD EPYC), summing to 67 s.", "r²SCAN relaxation (6 atoms, 384 k-points, 6 steps): 27 s on 4 vCPUs (AMD EPYC).", "r²SCAN single point with band energies (6 atoms, 480 k-points, bands at 357 k-points): 14 s on 16 vCPUs (AMD EPYC).", "r²SCAN single point with density of states (6 atoms, 300 k-points, 2,400-point k-mesh for the density of states): 10 s on 16 vCPUs (AMD EPYC).", "r²SCAN+SOC single point with density of states (6 atoms, 300 k-points, 2,400-point k-mesh for the density of states): 26 s on 16 vCPUs (AMD EPYC).", "Together these used 20 vCPU-minutes."]}}